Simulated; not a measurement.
{"property": "XPS core-level shifts at a defect", "host": "zinc-blende GaSb", "formula": "GaSb", "space_group": "F-43m", "defect": "Si on a site of Sb next to a vacancy of Sb", "symbol": "Si_Sb–v_Sb(+2)", "charge": 2, "series": ["Core-level shifts of Si in zinc-blende GaSb", "Core-level shifts of the host's atoms around a guest on a site of Sb next to a vacancy of Sb in zinc-blende GaSb"], "method": "Every value is calculated by DFT, and not measured, in the plane-wave PAW program VASP 6.6.1. The cell has 216 sites, on a lattice from r²SCAN in our DFT code, with one mean-value k-point, a cutoff of 410 eV, a finer grid for the density than usual and the PAW files Ga_GW, Sb_d_GW and Si_GW. The Ga that gets a hole has Ga_d_GW instead, whose d shell is in the valence, both with the hole and without, but not in the relaxation or the table of atoms. The start is the lowest state of this charge in an earlier search of many sites, shapes and spins, in r²SCAN and HSE06. Its relaxation is in the meta-GGA r²SCAN, as a closed shell. That state's bonds, charges and core levels are used to choose at most three atoms, within 5.5 Å of the defect. On that structure, r²SCAN, the screened hybrid HSE06 and the GGA PBEsol give each one's binding energy as the difference of two total energies (ΔSCF), without and with a whole core hole. Its electron leaves the cell, the valence electrons relax, and the atoms and the other core electrons are held. The hole has no spin, and there is no spin–orbit coupling. Such an energy holds a constant of the PAW file, so only its shift is given, from a reference in the same supercell. Our own code aligns each cell with the perfect one by its far atoms' core levels, and takes out the potential of a charged defect's images, as Kumagai and Oba's point charges (Phys. Rev. B 89, 195205) in the crystal's calculated static permittivity. Bader charges are from critic2, with the smooth valence density summed in the whole density's basins, so they can differ from all-electron ones. The warm-ups start from neutral atoms' density, which in a charged cell draws a harmless warning from VASP's mixer (BRMIX).", "definitions": "A positive shift is to a higher binding energy. It's that between two peaks of one sample, with one Fermi level, in the limit of few defects. A defect that moves the Fermi level also moves all the peaks together, which isn't counted. A charged defect's own potential is counted, with no screening by free carriers or by a nearby defect of the other sign. The initial-state part is from the Kohn–Sham core level in the ground state, and the screening part is the rest, which is negative where the electrons screen the hole better than at the reference. The final state is the one that an SCF with a closed shell reached, and there are no satellites, widths or intensities. Few atoms lie beside a dilute defect, so a shift doesn't show that its peak could be seen. A small v is a vacancy.", "lab_check": "This method missed its lab check, whose mark was a mean miss of 25%. On 36 shifts of a host's atom with one or two known bonds changed, r²SCAN's mean miss was 0.63 eV, or 56% of the measured shifts' mean size (59% in HSE06 and 52% in PBEsol). Of the 34 that were measured at 0.3 eV or more, it gave 33 the right sign and 1 almost no shift, but it gave the smaller shift of Si–H in silicon the wrong sign. All are lines of O, C, Si, Ge or As, so no metal's line was checked, and none was measured at a lone defect in a bulk crystal. They are of the same bond at a surface, at an interface or in a film, where its strain, screening and charge differ. Our shift was too large in 13 of the 14 where our defect was charged (mostly O–H), and too small in 15 of the 22 where it was neutral. On 6 shifts between two forms of a guest, mostly in heavily doped or implanted samples, r²SCAN's mean miss was 2.55 eV (89%), with every sign right. Most of that miss is from two shifts in SiO₂ between forms of opposite charge, which it made about 2.5 times too large.", "known_error": "In our tests in r²SCAN, a cell about twice as large moved 35 shifts at 16 charged defects by a mean 0.02 eV (1.5% of their mean size) and at most 0.08, and 12 shifts at 6 neutral ones by a mean 0.04 eV (6%) and at most 0.15, at a deep defect in silicon. A cutoff of 600 eV with harder PAW files for the light elements moved 20 shifts by a mean 0.01 eV (0.7%). Like atoms' core levels in the perfect cells differ by up to 0.04 eV, and mostly by under 0.01, so a shift of under 0.1 eV means little. Searching 61 defects again, with three times the random moves, found a lower state at 7 of their 183 stable charges (4%).", "notes": ["With one k-point, atoms that should be alike beside a deep defect in silicon can differ in their places and shifts, and the most shifted of them is the one given. This host's narrow gap probably gives it the same error.", "In our tests on a few gas molecules, the frozen core of this PAW file for Si made Si 2p shifts about 10% larger than all-electron ΔSCF's in PySCF with bonds to F or Cl, and about 20% with bonds to O."], "lines": [{"line": "Si 2p", "atom": "Si1", "which": "the defect's own Si", "neighbours_in_r²SCAN": "4 Ga at 2.39 to 2.46 Å", "Bader_charge_in_r²SCAN_e": -0.1, "against": "the line of Si_Sb(-1) in the same crystal", "shift_eV": {"r²SCAN": 0.64, "HSE06": 0.65, "PBEsol": 0.6}, "agreement_between_methods": "The three methods agree on the sign. They span 0.05 eV, or 8% of their mean size.", "parts_in_r²SCAN_eV": {"initial_state": 0.63, "screening": 0.01}, "alignment_and_images_included_in_r²SCAN_eV": 0.36, "reference_sites_in_r²SCAN": [{"neighbours": "4 Ga at 2.43 Å", "Bader_charge_e": -0.1}]}, {"line": "Ga 2p", "atom": "Ga2", "which": "the Ga whose bonds the defect changes most, or one of several such, which is on or near a site of its own, 2.4 Å from the nearest part of the defect", "neighbours_in_r²SCAN": "1 Si at 2.39 Å and 2 Sb at 2.64 Å", "Bader_charge_in_r²SCAN_e": 0.24, "against": "the line of Ga in the perfect crystal", "note": "With the hole the lowest empty level lies only 0.19 eV in r²SCAN and 0.13 eV in PBEsol above the highest filled one, at this k-point. So some charge may have fallen towards that hole, or another final state may lie close by, and this shift is less sure.", "shift_eV": {"r²SCAN": 0.47, "HSE06": 0.6, "PBEsol": 0.42}, "agreement_between_methods": "The three methods agree on the sign. They span 0.18 eV, or 36% of their mean size.", "parts_in_r²SCAN_eV": {"initial_state": 0.59, "screening": -0.12}, "alignment_and_images_included_in_r²SCAN_eV": 0.21, "reference_sites_in_r²SCAN": [{"neighbours": "4 Sb at 2.65 Å", "Bader_charge_e": 0.31}]}, {"line": "Sb 3d", "atom": "Sb20", "which": "of the Sb at and around the defect, the one with the largest initial-state shift, which is on or near a site of its own, 4.4 Å from the nearest part of the defect", "neighbours_in_r²SCAN": "4 Ga at 2.60 to 2.69 Å", "Bader_charge_in_r²SCAN_e": -0.31, "against": "the line of Sb in the perfect crystal", "shift_eV": {"r²SCAN": 0.48, "HSE06": 0.5, "PBEsol": 0.44}, "agreement_between_methods": "The three methods agree on the sign. They span 0.06 eV, or 13% of their mean size.", "parts_in_r²SCAN_eV": {"initial_state": 0.48, "screening": 0.0}, "alignment_and_images_included_in_r²SCAN_eV": 0.19, "reference_sites_in_r²SCAN": [{"neighbours": "4 Ga at 2.65 to 2.66 Å", "Bader_charge_e": -0.31}]}], "structure_in_r²SCAN": {"shape": "One Si lies on a 4-fold site of Sb, with 4 Ga at 2.39 to 2.46 Å. A 4-fold site of Sb is empty, 4.41 Å from the Si.", "largest_force_eV_per_Å": 0.04, "triplet_above_the_closed_shell_at_this_structure_and_k_point_eV": 0.57, "nearest_and_most_shifted_atoms": {"columns": "atom, x, y and z (Å from the defect's middle), Bader charge (e), and initial-state shift (eV; Ga 2p, Sb 3d and Si 2p) from its own site in the perfect crystal, or for one of the defect's own atoms from its reference. The initial-state shifts of Ga are rough here, with the d shell frozen, which has moved them by up to 0.6 eV, or more than their size", "rows": ["Si1 1.560 -0.026 -1.561 -0.10 +0.63", "Ga2 0.408 1.715 -0.407 +0.24 +0.62", "Ga3 0.107 -1.363 -2.976 +0.29 +0.10", "Ga4 2.978 -1.359 -0.104 +0.29 +0.10", "Ga5 2.949 1.455 -2.944 +0.27 +0.04", "Ga6 -3.401 -1.835 -0.311 +0.30 +0.94", "Ga7 0.313 -1.840 3.403 +0.31 +0.98", "Ga8 -3.423 1.889 3.421 +0.30 +0.96", "Sb9 1.500 -3.014 -4.548 -0.31 +0.17", "Sb10 4.549 -3.014 -1.498 -0.31 +0.17", "Sb11 4.551 0.036 -4.549 -0.30 +0.16", "Sb12 -1.468 -3.040 -1.564 -0.31 +0.41", "Sb13 1.569 -3.042 1.469 -0.31 +0.41", "Sb14 1.531 3.063 -4.550 -0.31 +0.17", "Sb15 4.551 3.064 -1.529 -0.31 +0.17", "Sb16 -1.522 0.009 -4.573 -0.30 +0.23", "Sb17 -4.661 -3.078 1.603 -0.31 +0.48", "Sb18 -1.506 3.133 4.664 -0.31 +0.48", "Sb19 -1.600 -3.081 4.667 -0.31 +0.48", "Sb20 -4.669 -0.023 4.672 -0.31 +0.48"]}, "references": {"Si_Sb(-1)": "One Si lies on a 4-fold site of Sb, with 4 Ga at 2.43 Å."}, "primitive_cell_Å": ["3.0663 -3.0663 0.0000", "-3.0662 0.0000 -3.0659", "3.0663 3.0663 0.0000"], "supercell_matrix": [[3, 6, 3], [3, 0, 3], [3, 0, -3]], "nearest_image_Å": 18.4}, "run_times": ["r²SCAN relaxation in VASP, with core levels and a triplet's single point, 2 runs (215 to 216 atoms): 4,991 to 6,069 s each on 16 vCPUs (AMD EPYC, Intel Xeon).", "r²SCAN relaxation of the perfect cell in VASP, with core levels (216 atoms): 5,455 s on 16 vCPUs (Intel Xeon).", "r²SCAN single point in VASP, and its Bader charges in critic2, 3 runs (215 to 216 atoms): 3,368 to 4,642 s each on 16 vCPUs (AMD EPYC, Intel Xeon).", "r²SCAN single points without a core hole and with each, in VASP, from a semilocal warm-up, 5 runs (215 to 216 atoms): 3,869 to 7,730 s each on 16 vCPUs (AMD EPYC, Intel Xeon).", "HSE06 single point without a core hole, in VASP, from a semilocal warm-up, 5 runs (215 to 216 atoms): 12,891 to 20,722 s each on 16 vCPUs (AMD EPYC, Intel Xeon).", "HSE06 single point with a core hole, in VASP, from a semilocal warm-up, 6 runs (215 to 216 atoms): 13,613 to 19,507 s each on 16 vCPUs (AMD EPYC, Intel Xeon).", "PBEsol single points without a core hole and with each, in VASP, from a semilocal warm-up, 5 runs (215 to 216 atoms): 2,411 to 6,596 s each on 16 vCPUs (AMD EPYC, Intel Xeon).", "PBEsol single point without a core hole, in VASP, from a semilocal warm-up (216 atoms): 2,911 s on 16 vCPUs (AMD EPYC)."]}